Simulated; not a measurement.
{"formula": "Al2Si2O5(OH)4", "space_group": "P1", "property": "orbital make-up of the electronic states", "method": {"name": "r²SCAN+rVV10, with Löwdin's projections of the states", "program": "our DFT code", "known_error": "In our tests on 61 crystals, our DFT code and VASP agreed within 0.05 eV on a centre and 1 point on a share nine times in ten, but another choice of orbitals often changes a share by 10 to 60% of itself, and typically moves a centre by 0.1 eV, or by 0.3 for an early metal's d and 0.7 for a metal's p."}, "notes": ["Our DFT code projects the states on free atoms' orbitals, made orthogonal by Löwdin's method, and our own script averages over energy, so counts and shares are approximate.", "A shell's centre is the mean energy of the middle 80% of its filled states, over all its element's atoms, and its marks are the means around their 10% and 90% points. Its count includes its share of the bonds, so a formally empty shell has one too.", "What a shell has below the lowest energy that is counted, as in the 2s bands of N, O and F, is left out, so its count can be short.", "Energies are from the valence-band top, and states are counted down to −12 eV. A shell may have gaps between its marks, so its centre is a mean and needn't be a level. Weight in a distant band can pull a mark far out, and the centre too.", "The shares of the highest filled and the lowest empty state are means over any states that are degenerate with them. Those within 0.3 eV can differ, since a flatter band nearby can outweigh that state.", "The remaining notes are on the crystal's structure and ground state.", "The gap in r²SCAN+rVV10 is typically 20 to 30% too narrow, by our tests."], "caution": "Some of these results are doubtful; see the notes after them.", "values": {"filled_shells": {"Al 3p": {"electrons_per_atom": 0.7, "centre_eV": -3.69, "lower_mark_eV": -6.5, "upper_mark_eV": -1.6}, "H 1s": {"electrons_per_atom": 0.3, "centre_eV": -5.56, "lower_mark_eV": -6.9, "upper_mark_eV": -3.3}, "Si 3p": {"electrons_per_atom": 0.9, "centre_eV": -5.09, "lower_mark_eV": -7.3, "upper_mark_eV": -2.6}, "O 2p": {"electrons_per_atom": 5.1, "centre_eV": -2.94, "lower_mark_eV": -6.6, "upper_mark_eV": -0.5}}, "shares_within_0.3_eV_of_the_valence_band_top_percent": {"O 2p": 98, "the rest": 1}, "shares_within_0.3_eV_of_the_conduction_band_bottom_percent": {"H 1s": 26, "O 2p": 4, "Al 3p": 3, "Si 3p": 2, "the rest": 66}, "shares_of_the_highest_filled_state_percent": {"O 2p": 99, "the rest": 1}, "shares_of_the_lowest_empty_state_percent": {"H 1s": 28, "O 2p": 2, "the rest": 69}}, "structure": {"cell": {"a": 5.142, "b": 5.141, "c": 7.338, "alpha": 74.44, "beta": 84.5, "gamma": 60.2}, "sites": [["Al", "1a", 0, 0, 0], ["Al", "1a", 0.3291, 0.3293, 0.0018], ["H", "1a", 0.3462, 0.5685, 0.2603], ["H", "1a", 0.4642, 0.9179, 0.8512], ["H", "1a", 0.6849, 0.8898, 0.2617], ["H", "1a", 0.9601, 0.2766, 0.2491], ["Si", "1a", 0.0055, 0.8013, 0.6126], ["Si", "1a", 0.6626, 0.4582, 0.6145], ["O", "1a", 0.0407, 0.7251, 0.8386], ["O", "1a", 0.056, 0.2261, 0.1351], ["O", "1a", 0.2767, 0.1065, 0.848], ["O", "1a", 0.2909, 0.6099, 0.1299], ["O", "1a", 0.3264, 0.6326, 0.5183], ["O", "1a", 0.6609, 0.3451, 0.8401], ["O", "1a", 0.6753, 0.992, 0.13], ["O", "1a", 0.785, 0.703, 0.5422], ["O", "1a", 0.8609, 0.1721, 0.518]], "relaxed_in": "r²SCAN+rVV10", "starting_structure": "a measured one from the Crystallography Open Database"}, "ground_state": {"method": "r²SCAN+rVV10", "program": "our DFT code", "energy_above_hull_meV_per_atom": 10, "magnetic_order": "none"}, "notes_on_the_results": {"notes": ["The rest of the states lies in shells that aren't named, such as most elements' outer s, or in no orbital, as between the atoms. At the conduction-band bottom it is so large that the named shells are a poor description."]}, "run_times": {"this_property": ["Our DFT code, r²SCAN+rVV10 single point with density of states (17 atoms, 144 k-points, 1,352-point k-mesh for the density of states): 61 s on 16 vCPUs (AMD EPYC)."]}}